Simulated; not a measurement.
{"formula": "Cu2SnTe3", "space_group": "Cc", "property": "band gap", "method": {"name": "HSE06, without phonons or spin–orbit coupling, but for the values that name the coupling", "program": "dft", "known_error": "In our tests on 80 compounds of Cu or Ag, HSE06 missed the measured gap by 0.35 eV on average, and was usually too narrow."}, "notes": ["HSE06's band edges were sought on its k-mesh, at points where the ground state's bands lie at or near their edges, and where its own levels pointed to a narrower gap. So a place that symmetry doesn't fix is usually taken from those bands, and is only rough.", "The change that spin–orbit coupling makes to the gap is from HSE06 made self-consistent with it.", "Coordinates of k are in the reciprocal axes of the conventional cell.", "The remaining notes are on the crystal's structure and ground state.", "r²SCAN+rVV10 puts Cu's and Ag's filled d levels too high, so such a compound's gap is typically 0.6 to 1.1 eV too narrow, and can close."], "caution": "Some of these results are doubtful; see the notes after them.", "values": {"band_gap_eV": 0.27, "gap_type": "indirect", "valence_top_at": "Γ", "conduction_bottom_at": "near k = (0.35, 1, −0.37)", "least_direct_gap_eV": 0.32, "least_direct_gap_at": "Γ", "band_gap_with_spin_orbit_eV": 0.06, "least_direct_gap_with_spin_orbit_eV": 0.1}, "structure": {"cell": {"a": 7.46, "b": 12.897, "c": 7.471, "beta": 109.52}, "sites": [["Cu", "4a", 0, 0.0826, 0], ["Cu", "4a", 0.0153, 0.2475, 0.5025], ["Sn", "4a", 0.0205, 0.4102, 0.0179], ["Te", "4a", 0.3659, 0.0961, 0.1131], ["Te", "4a", 0.3764, 0.2636, 0.6412], ["Te", "4a", 0.415, 0.4162, 0.1385]], "relaxed_in": "r²SCAN+rVV10", "starting_structure": "a calculated one from the Materials Project"}, "ground_state": {"method": "r²SCAN+rVV10", "program": "dft", "energy_above_hull_meV_per_atom": 19, "band_gap_eV": 0.0, "band_gap_with_spin_orbit_eV": 0.0, "magnetic_order": "none"}, "notes_on_the_results": {"notes": ["In so narrow a gap the coupling may have inverted the bands, which this calculation doesn't check."]}, "run_times": {"this_property": ["HSE06 single point with band energies, 3 runs (12 atoms, 60 k-points): from 39 s to 43 s (both of those: bands at 5 k-points) on 32 vCPUs (AMD EPYC), summing to 2.1 min.", "HSE06 single point with band energies, 8 runs (12 atoms, bands at 5 k-points): from 30 s (18 k-points) to 40 s (3×3×3 k-mesh) on 16 vCPUs (AMD EPYC), summing to 4.6 min.", "HSE06 single point (12 atoms, 60 k-points): 29 s on 32 vCPUs (AMD EPYC).", "HSE06 single point, 2 runs (12 atoms): 17 s (18 k-points) and 25 s (3×3×3 k-mesh) on 16 vCPUs (AMD EPYC).", "HSE06+SOC single point with band energies, 7 runs (12 atoms, 3×3×3 k-mesh): from 5.1 min (bands at 2 k-points) to 13 min (bands at 17 k-points) on 16 vCPUs, summing to 56 min.", "Together these used 18 vCPU-hours."]}}